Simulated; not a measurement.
{"material": "amorphous SiO₂/largely crystalline HfO₂ with an oxide layer of 75% Ac and 25% Mg", "family": "dipole layers between amorphous silica and largely crystalline hafnia", "design": {"dopant": "Mg", "codopant": "Ac", "share": 75}, "added_cations_1e14_per_cm2": {"Ac": 5.44, "Mg": 1.81}, "method": "Learned potentials made this structure. NEP89 quenched the two films, and PET-MAD relaxed them, and then, with every mass set to 25 u, melted the middle of the stack at 5000 K, held it at 3200 K for 4.5 ps, cooled it to 1400 K in 9 ps and then to 100 K, and relaxed it. r²SCAN at 500 eV (PAW, Γ point, dipole correction) then relaxed it for up to 12 steps, towards 0.12 eV/Å. Atoms tagged 0 stayed where the potentials put them, and those tagged 2 moved as one body. The undoped stacks' and crystalline oxides' values were calculated beforehand in the DFT code, with the same PAW files. A threshold shift is the vacuum step of a blank, which is the same stack with a layer of HfO₂, less this stack's.", "check_against_measurements": "This method missed its check: for six elements, differences between mean shifts were 0.32 V off, where 0.25 was allowed and predicting no change gives 0.44. That supports a large change's direction, and not its size. The other quantities are unchecked. No measured shift was compared for Ac.", "limits": "There is no silicon channel, gate metal or fixed charge, and the layer was put at the interface by hand. The potentials have no explicit long-range electrostatics. PET-MAD's energies favour large dipoles more than r²SCAN's do, so it probably exaggerates differences between layers. The slab's free faces can set its gap. The melt's height is fixed by an assumed volume for each oxide, which the added thickness mostly repeats.", "note": "This is one small glass. Its step scatters from glass to glass by 0.6 to 1.2 V, depending on the layer, so only the mean of many is a prediction. A state's shares are as the DFT code divides it among the atoms, and another division would give other shares.", "zero_of_the_shifts": "The blank only adds HfO₂ to HfO₂, which should shift nothing, yet its vacuum step lies 0.26 ± 0.05 V from that of the stack with no layer, for an unknown cause. So the zero of these shifts is unsure by about that much, and those from the blank were mostly more negative than the measured ones.", "threshold_shift_of_all_cells_V": {"mean": -0.437, "standard_error": 0.076, "cells": 127, "mean_from_the_stack_with_no_layer": -0.168}, "r2SCAN": {"vacuum_step_hafnia_less_silica_eV": -2.153, "slab_gap_eV": 3.651, "highest_filled_state_shares": {"O": 0.92, "Si": 0.03, "Hf": 0.0, "Ac": 0.05, "Mg": 0.0}, "lowest_empty_state_shares": {"O": 0.39, "Si": 0.0, "Hf": 0.6, "Ac": 0.0, "Mg": 0.0}, "threshold_shift_V": 0.451, "largest_force_left_eV_per_angstrom": 0.111, "dopants": {"Ac": {"effective_coordination_number": 5.54, "oxygen_bond_angstrom": 2.535, "share_of_its_oxygens_on_Si": 0.57, "share_of_its_oxygens_on_Hf": 0.46}, "Mg": {"effective_coordination_number": 3.89, "oxygen_bond_angstrom": 2.001, "share_of_its_oxygens_on_Si": 0.57, "share_of_its_oxygens_on_Hf": 0.43}}, "Si_O_Si_bridges": 41, "oxygens_on_one_Si": 14, "O_O_bonds": 0}, "structure_from_the_learned_potentials": {"cell_angstrom": [10.5, 10.5, 29.0], "elements": "O O O O O Si Si Si Si O Si Si O O O O O O O O Si Si O O Si Si O O O O Si O O Si Si O O Si O O Si Si Si Si O Si O O O O O O Si Si O O O Si O O O O O Si O O O O O Si O O Hf O Hf Hf Hf Hf O O O O O O O O O O O Hf O O O O O O O O O O O O O O Hf Hf Hf O O O O O Hf Hf Hf O O O O O Hf Hf Hf Hf Hf Hf O Hf O Hf Hf O O O O O Hf Hf O O Hf O O O O O Ac Ac Ac O Ac Ac Ac O O Mg O O O O O O Mg", "tags": "0110100111100100111001010110001111000011111110111000011100000000001110012211112111212112212221211212122112122121212112121221222211221111212221121111111111111111111", "positions_angstrom": [[1.5, 6.109, 8.404], [1.839, 2.159, 12.202], [9.22, 8.758, 11.323], [9.453, 1.032, 5.077], [4.479, 7.307, 12.161], [4.208, 8.184, 6.082], [9.647, 2.476, 5.872], [4.29, 6.724, 13.695], [10.114, 9.654, 10.346], [3.976, 9.342, 10.558], [7.525, 4.426, 9.418], [3.072, 6.487, 8.271], [7.533, 4.379, 7.773], [10.339, 5.032, 12.373], [8.498, 3.562, 5.459], [2.8, 2.696, 7.396], [2.137, 1.553, 9.632], [1.175, 3.942, 10.385], [1.966, 7.847, 11.625], [9.347, 2.106, 7.435], [7.524, 4.675, 6.187], [10.276, 4.766, 10.76], [7.769, 8.031, 7.516], [3.83, 3.136, 10.699], [6.704, 9.218, 7.546], [0.259, 7.102, 8.773], [9.26, 3.944, 15.404], [3.265, 4.152, 5.312], [8.193, 6.123, 5.802], [9.105, 8.671, 5.276], [2.233, 2.755, 10.727], [6.852, 5.508, 12.834], [9.243, 0.29, 9.546], [5.907, 4.338, 13.351], [9.963, 10.041, 5.588], [0.976, 9.902, 5.069], [5.645, 8.907, 6.361], [2.952, 1.328, 8.261], [7.136, 5.882, 9.922], [5.517, 0.964, 10.805], [4.903, 1.358, 15.766], [3.406, 7.848, 10.993], [0.691, 1.031, 12.618], [5.378, 2.607, 10.884], [10.112, 6.231, 9.997], [2.338, 2.895, 5.84], [9.958, 1.98, 13.151], [3.637, 6.81, 9.762], [4.416, 5.031, 13.693], [3.351, 7.867, 7.435], [0.69, 3.065, 5.707], [9.98, 10.101, 7.211], [4.397, 5.188, 5.95], [4.986, 10.327, 9.753], [6.046, 9.262, 9.084], [6.92, 1.465, 18.307], [5.934, 4.643, 5.747], [2.359, 10.478, 5.684], [3.961, 5.355, 7.518], [3.424, 9.337, 5.262], [2.252, 0.192, 7.316], [2.692, 1.472, 5.09], [4.458, 0.77, 8.524], [8.807, 7.499, 6.409], [10.143, 7.243, 7.272], [4.354, 6.725, 5.335], [0.432, 8.628, 9.349], [8.963, 3.975, 10.146], [6.402, 3.291, 9.853], [9.003, 0.622, 7.992], [7.481, 0.161, 7.562], [0.531, 0.06, 11.337], [3.97, 5.008, 23.502], [5.12, 3.257, 23.927], [8.299, 8.576, 19.677], [5.557, 3.106, 18.633], [0.012, 6.862, 17.723], [0.069, 0.094, 17.822], [10.37, 3.267, 23.931], [1.768, 10.222, 20.045], [4.27, 8.82, 18.793], [4.423, 1.343, 19.273], [2.678, 3.265, 23.878], [9.539, 1.479, 16.805], [5.44, 5.008, 22.113], [1.352, 6.74, 20.302], [9.596, 8.718, 17.945], [5.439, 8.51, 22.11], [10.366, 10.266, 23.926], [5.674, 10.299, 18.601], [7.925, 10.264, 23.876], [7.967, 8.514, 21.919], [5.441, 1.511, 22.108], [6.02, 0.96, 14.719], [2.675, 10.262, 23.873], [9.379, 0.019, 19.641], [1.179, 3.248, 15.596], [2.719, 1.517, 21.918], [1.201, 1.826, 18.208], [2.717, 8.515, 21.914], [1.587, 3.298, 20.352], [5.117, 10.26, 23.923], [5.115, 6.758, 23.926], [6.831, 6.779, 20.246], [5.417, 6.88, 18.692], [1.305, 10.266, 22.4], [2.482, 1.61, 19.722], [7.968, 5.012, 21.921], [10.366, 6.763, 23.927], [9.216, 3.235, 19.203], [7.923, 6.767, 23.876], [6.84, 10.235, 20.281], [6.559, 3.261, 22.401], [8.213, 1.619, 19.863], [1.309, 3.267, 22.402], [3.468, 1.804, 15.226], [9.274, 6.802, 19.625], [7.97, 1.516, 21.92], [2.813, 6.95, 14.356], [7.927, 3.264, 23.878], [2.376, 5.052, 19.736], [3.968, 8.51, 23.499], [9.218, 8.513, 23.504], [8.141, 5.095, 19.594], [6.555, 6.76, 22.402], [9.221, 5.013, 23.505], [2.674, 6.765, 23.869], [3.973, 1.51, 23.502], [1.819, 7.827, 17.997], [10.274, 3.526, 17.184], [6.556, 10.262, 22.401], [0.19, 8.515, 22.114], [3.857, 6.531, 19.872], [6.798, 3.254, 20.278], [1.236, 4.971, 17.95], [6.784, 8.509, 18.254], [9.222, 1.516, 23.505], [2.587, 8.286, 19.793], [0.191, 1.519, 22.115], [2.719, 5.01, 21.916], [1.304, 6.764, 22.398], [6.563, 3.892, 14.75], [6.433, 5.009, 18.379], [0.189, 5.014, 22.112], [1.473, 10.139, 16.546], [3.7, 3.865, 18.722], [3.358, 8.536, 16.186], [7.815, 6.116, 15.238], [3.313, 4.357, 16.084], [8.564, 7.457, 13.59], [8.08, 1.935, 14.764], [0.343, 7.871, 13.324], [7.191, 7.482, 11.526], [9.098, 5.245, 17.678], [5.409, 7.392, 14.626], [0.107, 3.765, 13.861], [10.402, 6.889, 15.786], [5.243, 2.708, 16.7], [1.093, 0.087, 13.864], [5.791, 3.03, 12.405], [4.397, 6.439, 17.055], [4.82, 0.037, 16.759], [1.659, 1.225, 15.377]]}, "structure_after_r2SCAN": {"cell_angstrom": [10.5, 10.5, 29.0], "elements": "O O O O O Si Si Si Si O Si Si O O O O O O O O Si Si O O Si Si O O O O Si O O Si Si O O Si O O Si Si Si Si O Si O O O O O O Si Si O O O Si O O O O O Si O O O O O Si O O Hf O Hf Hf Hf Hf O O O O O O O O O O O Hf O O O O O O O O O O O O O O Hf Hf Hf O O O O O Hf Hf Hf O O O O O Hf Hf Hf Hf Hf Hf O Hf O Hf Hf O O O O O Hf Hf O O Hf O O O O O Ac Ac Ac O Ac Ac Ac O O Mg O O O O O O Mg", "tags": "0110100111100100111001010110001111000011111110111000011100000000001110012211112111212112212221211212122112122121212112121221222211221111212221121111111111111111111", "positions_angstrom": [[1.5, 6.109, 8.404], [1.817, 2.113, 12.205], [9.227, 8.77, 11.354], [9.453, 1.032, 5.077], [4.465, 7.302, 12.093], [4.208, 8.184, 6.082], [9.647, 2.476, 5.872], [4.231, 6.519, 13.516], [10.097, 9.623, 10.32], [3.913, 9.34, 10.505], [7.518, 4.385, 9.413], [3.072, 6.487, 8.271], [7.533, 4.379, 7.773], [10.294, 4.978, 12.346], [8.498, 3.562, 5.459], [2.8, 2.696, 7.396], [2.153, 1.561, 9.628], [1.2, 3.927, 10.402], [1.933, 7.832, 11.566], [9.347, 2.106, 7.435], [7.524, 4.675, 6.187], [10.262, 4.714, 10.736], [7.769, 8.031, 7.516], [3.866, 3.07, 10.759], [6.704, 9.218, 7.546], [0.24, 7.069, 8.773], [9.189, 3.641, 15.262], [3.265, 4.152, 5.312], [8.193, 6.123, 5.802], [9.105, 8.671, 5.276], [2.254, 2.732, 10.748], [6.963, 5.344, 12.814], [9.194, 0.256, 9.54], [5.935, 4.217, 13.244], [9.963, 10.041, 5.588], [0.976, 9.902, 5.069], [5.645, 8.907, 6.361], [2.952, 1.328, 8.261], [7.113, 5.823, 9.938], [5.552, 0.881, 10.78], [4.845, 0.942, 15.549], [3.372, 7.845, 10.949], [0.644, 0.953, 12.487], [5.417, 2.518, 10.842], [10.099, 6.184, 9.986], [2.338, 2.895, 5.84], [9.868, 1.882, 12.923], [3.645, 6.784, 9.749], [4.398, 4.859, 13.335], [3.351, 7.867, 7.435], [0.69, 3.065, 5.707], [9.98, 10.101, 7.211], [4.397, 5.188, 5.95], [4.965, 10.286, 9.724], [6.021, 9.225, 9.061], [6.936, 1.05, 18.079], [5.934, 4.643, 5.747], [2.359, 10.478, 5.684], [3.961, 5.355, 7.518], [3.424, 9.337, 5.262], [2.252, 0.192, 7.316], [2.692, 1.472, 5.09], [4.458, 0.77, 8.524], [8.807, 7.499, 6.409], [10.143, 7.243, 7.272], [4.354, 6.725, 5.335], [0.384, 8.593, 9.32], [8.967, 3.913, 10.106], [6.4, 3.222, 9.79], [9.003, 0.622, 7.992], [7.481, 0.161, 7.562], [0.604, 0.059, 11.159], [3.98, 4.613, 23.292], [5.13, 2.862, 23.717], [8.31, 8.195, 19.461], [5.55, 2.663, 18.425], [0.018, 6.472, 17.603], [0.077, -0.269, 17.626], [10.38, 2.872, 23.721], [1.808, 9.854, 19.83], [4.301, 8.399, 18.605], [4.474, 0.875, 19.099], [2.688, 2.869, 23.668], [9.564, 1.136, 16.604], [5.451, 4.613, 21.903], [1.356, 6.35, 20.107], [9.602, 8.342, 17.799], [5.45, 8.115, 21.9], [10.377, 9.87, 23.716], [5.698, 9.877, 18.361], [7.935, 9.869, 23.666], [7.977, 8.119, 21.709], [5.451, 1.116, 21.898], [5.952, 0.578, 14.482], [2.686, 9.866, 23.663], [9.387, -0.356, 19.465], [1.166, 2.97, 15.417], [2.73, 1.121, 21.708], [1.284, 1.409, 17.96], [2.728, 8.12, 21.704], [1.545, 2.909, 20.156], [5.127, 9.865, 23.713], [5.125, 6.363, 23.716], [6.807, 6.37, 20.061], [5.399, 6.461, 18.504], [1.316, 9.871, 22.19], [2.533, 1.277, 19.486], [7.979, 4.617, 21.711], [10.376, 6.368, 23.717], [9.216, 2.844, 19.029], [7.934, 6.372, 23.666], [6.843, 9.822, 20.073], [6.569, 2.865, 22.191], [8.21, 1.228, 19.641], [1.319, 2.872, 22.192], [3.408, 1.401, 15.034], [9.255, 6.416, 19.478], [7.98, 1.121, 21.71], [2.743, 6.629, 14.172], [7.937, 2.869, 23.668], [2.368, 4.643, 19.506], [3.978, 8.114, 23.289], [9.228, 8.118, 23.294], [8.126, 4.693, 19.387], [6.565, 6.365, 22.192], [9.232, 4.618, 23.295], [2.684, 6.37, 23.659], [3.983, 1.115, 23.292], [1.81, 7.47, 17.84], [10.244, 3.171, 16.952], [6.567, 9.866, 22.191], [0.2, 8.12, 21.904], [3.85, 6.117, 19.69], [6.79, 2.832, 20.085], [1.228, 4.606, 17.791], [6.809, 8.072, 18.024], [9.232, 1.12, 23.295], [2.607, 7.903, 19.591], [0.202, 1.124, 21.905], [2.729, 4.615, 21.706], [1.314, 6.369, 22.188], [6.338, 3.762, 14.73], [6.406, 4.583, 18.201], [0.2, 4.619, 21.902], [1.383, 9.72, 16.294], [3.664, 3.306, 18.648], [3.327, 8.15, 16.026], [7.78, 5.938, 15.196], [3.412, 3.967, 15.718], [8.457, 7.463, 13.644], [7.947, 1.711, 14.476], [0.277, 7.734, 13.277], [7.165, 7.444, 11.568], [9.076, 4.876, 17.54], [5.312, 7.114, 14.538], [0.048, 3.6, 13.739], [10.366, 6.516, 15.691], [5.203, 2.259, 16.517], [0.945, -0.047, 13.707], [5.948, 2.869, 12.346], [4.343, 5.968, 16.918], [4.793, -0.366, 16.556], [1.576, 0.928, 15.265]]}, "run_times": ["melt and quench of 2 cells with the learned potential PET-MAD, 64 runs (163 atoms): 2,132 to 4,833 s each on 4 vCPUs (AMD EPYC, Intel Xeon).", "r²SCAN relaxation, 127 runs (163 atoms): 269 to 2,180 s each on 16 vCPUs (AMD EPYC, Intel Xeon).", "HSE06 single point, 4 runs (163 atoms): 701 to 1,604 s each on 16 vCPUs (AMD EPYC, Intel Xeon)."]}